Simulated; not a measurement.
{"formula": "AgPbBr4", "space_group": "P2_1/c", "property": "relaxed structure and formation energy", "method": {"name": "r²SCAN+rVV10", "program": "dft"}, "notes": ["A learned potential took the relaxation's first steps, and DFT finished it. No distortion of lower symmetry was looked for, except any that an order of spins or orbitals brings, so the crystal may be unstable against one.", "The values with spin–orbit coupling rest on a further run, with no atom moved. All the others leave it out. In our tests on four compounds of Pb, formation energies lay 0.12 eV per atom below measured enthalpies on average without the coupling, and 0.03 below with it.", "The hull is built from a list of measured and predicted phases of these elements, in the same method. Most of those were relaxed by a learned potential and then loosely by DFT, which in a few left the potential's cell as it was.", "In our tests the cohesive energies of 22 transition metals missed by 0.4 eV per atom on average, and a compound carries its elements' errors in proportion.", "Without spin–orbit coupling, which lowers free atoms of Tl, Pb, Bi and Po, the cohesive energy is too high.", "The states at the Fermi level are averaged over about 0.1 eV.", "A label such as Br1 counts that element's sites, in the structure's order.", "The formation energy is relative to fcc Ag, fcc Pb and solid Br₂.", "Our list of phases has no other structure of this formula, so none was compared.", "This is the lowest state found from seven collinear starts."], "caution": "Some of these results are doubtful; see the notes after them.", "values": {"formation_energy_eV_per_atom": -0.616, "energy_above_hull_meV_per_atom": 66, "cohesive_energy_eV_per_atom": 2.65, "band_gap_eV": 0.0, "states_at_fermi_level_per_eV_per_atom": 0.72, "unenhanced_sommerfeld_coefficient_mJ_per_K2_per_mol_of_atoms": 1.7, "density_g_per_cm3": 5.61, "volume_Å3_per_atom": 31.32, "magnetic_order": "none", "formation_energy_with_spin_orbit_eV_per_atom": -0.572, "band_gap_with_spin_orbit_eV": 0.0, "states_at_fermi_level_with_spin_orbit_per_eV_per_atom": 0.72, "dimensions_of_bonding": 3, "is_polar": false, "nearest_neighbours_Å": {"Ag–Br": 2.64, "Pb–Br": 2.95}, "neighbours": {"Ag": "6 Br (2 at 2.64, 2 at 2.72 and 2 at 2.87 Å) [AgBr₆ octahedron, angles 86 to 94°]", "Pb": "6 Br (2 at 2.95, 2 at 2.98 and 2 at 3.02 Å) [PbBr₆ octahedron, angles 78 to 102°]", "Br1": "2 Ag at 2.64 and 2.87 Å and 1 Pb at 3.02 Å", "Br2": "1 Ag at 2.72 Å and 2 Pb at 2.95 and 2.98 Å"}, "lowest_mixture_of_other_formulas": [{"formula": "PbBr2", "space_group": "Pnma", "share_of_atoms": 0.5, "formation_energy_eV_per_atom": -1.055, "structure_is_from": "the Materials Project"}, {"formula": "Ag3Br4", "space_group": "C2/m", "share_of_atoms": 0.389, "formation_energy_eV_per_atom": -0.397, "structure_is_by_analogy": true}, {"formula": "Br2", "share_of_atoms": 0.111}], "energy_above_that_mixture_meV_per_atom": 66}, "structure": {"cell": {"a": 7.86, "b": 6.932, "c": 7.536, "beta": 113.74}, "sites": [["Ag", "2a", 0, 0, 0], ["Pb", "2d", 0.5, 0, 0.5], ["Br", "4e", 0.1179, 0.1786, 0.3374], ["Br", "4e", 0.3463, 0.6445, 0.5925]], "relaxed_in": "r²SCAN+rVV10", "before_relaxation": {"source": "a calculated one from the Alexandria database", "space_group": "P2_1/c", "cell": {"a": 8.335, "b": 6.849, "c": 8.229, "beta": 117.93}, "sites": [["Ag", "2a", 0, 0, 0], ["Pb", "2d", 0.5, 0, 0.5], ["Br", "4e", 0.1501, 0.2265, 0.2864], ["Br", "4e", 0.3216, 0.6929, 0.622]]}}, "notes_on_the_results": {"notes": ["The crystal's relaxation moved far from the starting structure.", "Through its 6 Br, Ag shares edges with 2 Pb, and corners with 4 Ag (Ag–Br–Ag 137°) and 4 Pb. Through its 6 Br, Pb shares edges with 2 Ag, and corners with 4 Ag and 4 Pb (Pb–Br–Pb 119°).", "In our runs, under 1% of the halogen-rich crystals that began from a measured structure were metals without moments. So the real crystal may distort, split its valences or take moments, and have a gap, though HSE06 seldom opened one in such a metal's own structure."], "on_the_method": {"known_error": "On compounds with a large volume per atom in our tests, it missed measured formation enthalpies by 0.06 eV per atom and volumes by 1.7% on average. Its competing phases and elements may have used any of our builds. Put on one zero, their energies agreed within 0.13 meV per atom in nine of ten, but about one magnetic run in fifty ended in another state."}}, "run_times": {"relaxation_and_ground_state": ["The learned potential PET-MAD, first guess at the structure, which DFT may not use (12 atoms): 16 s on 4 vCPUs (AMD EPYC).", "r²SCAN+rVV10 single point, 4 runs (12 atoms): from 17 s (60 k-points, light settings) to 51 s (30 k-points, spin-polarised) on 4 vCPUs (Intel Xeon), summing to 1.7 min.", "r²SCAN+rVV10 single point, 16 runs: from 6 s (12 atoms, 60 k-points, spin-polarised, light settings) to 47 s (12 atoms, 240 k-points, spin-polarised) on 16 vCPUs (Intel Xeon), summing to 5.3 min.", "r²SCAN+rVV10 relaxation, 2 runs (12 atoms): 7 s (120 k-points, 2 steps) and 25 s (96 k-points, 9 steps) on 16 vCPUs (Intel Xeon).", "r²SCAN+rVV10 single point with band energies (12 atoms, 120 k-points, bands at 198 k-points): 20 s on 16 vCPUs (Intel Xeon).", "r²SCAN+rVV10 single point with density of states (12 atoms, 64 k-points, 512-point k-mesh for the density of states): 26 s on 16 vCPUs (Intel Xeon).", "r²SCAN+rVV10+SOC single point with density of states (12 atoms, 64 k-points, 512-point k-mesh for the density of states): 52 s on 16 vCPUs (Intel Xeon).", "Together these used 2.1 vCPU-hours."]}}